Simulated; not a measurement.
{"step": "Si2H6* → 2 SiH3*", "covered_by": "CH2CHCH2*, 6 in the cell, or 5.2 a nm²", "face": "NiSi₂(111)", "about": "Part of a network of reactions for the thermal atomic layer deposition of NiSi2 on itself. The slab was cut from the crystal at rev-vdW-DF2's lattice (a = 5.437 Å), and is 10.9 Å thick, with its lowest 50% of atoms held and Si outermost. In rev-vdW-DF2 it had the lowest surface energy of 18 endings of 9 low-index faces that aren't polar, each in its smallest cell, at chemical potentials midway between those of the film's equilibria with its two neighbouring solids. In rev-vdW-DF2's tests of this slab with Cl, CO and an adatom, a finer k-mesh than the energies' moved an energy of adsorption by up to 0.02 eV (2.5%), a wider cell (where the site was the same) by 0.009 eV (1.1%), and more held layers by 0.01 eV (1.2%), where the percentages are of those energies' mean size.", "method": "Plane-wave PAW DFT in our DFT code. rev-vdW-DF2 made the structures and vibrations, from starts that learned potentials proposed, and r²SCAN+rVV10, optB88-vdW and RPBE are single points on those structures. optB88-vdW is close kin to rev-vdW-DF2, so their agreement shows little. RPBE has no dispersion, so it binds large fragments too weakly, to the slab and to each other. A star marks what is adsorbed. Energies are electronic, with no zero-point energy unless they say so. PET-MAD ran with D3 dispersion. The slab is Ni36Si72, with its lowest 54 atoms held, in a cell of 1.15 nm² by 30 Å, with a dipole correction. Its k-mesh is 2×2 shifted for structures and 3×3 shifted for energies, which are extrapolated from a Gaussian smearing of 0.2 eV. Each energy had a search for lower electronic states. rev-vdW-DF2's also tested for a magnet, and the other methods have spin only where it found one. In a bond or a structure the slab's atoms are marked (s) and the layer's (l), and z is from the slab's highest atom under the layer alone. Atoms count as bonded within 1.22 times the sum of their covalent radii plus 0.1 Å, and hollows of different stacking aren't told apart. Wavenumbers are with the slab held still, so by the reduced mass the stretch of a bond to one of its atoms is too low, by up to about half where that atom is much the lighter. The layer is held still too, so the stretch of a heavy atom's bond to one of its light atoms can be several times too low. The layer's copies are spectators, and whatever the equation names is added to them. Every structure has that same count, which stay whole on the slab but are arranged anew, and its energy is taken against the layer alone, as its own search arranged it, which needn't be the lowest way. What is added can squeeze the spectators into the rest of a small cell, which can cost more than on a wide face at this coverage. Only a metal atom that is added, bare or in a complex, may bond to spectators, and not if one of its ligands is their like. Any other bond to one counts as another species, and so as another step. Whether such a layer would form, or last at a process's temperature, isn't tested here. Each reactant and product is at its lowest found, in a cell of its own with the whole layer. But Si2H6* was sought by landing the free molecule, so a lower form may lie behind a barrier. A path may pass through such a form, and the values still count from the given one.", "the_layer_alone_in_rev-vdW-DF2": {"copies_by_their_bonds": {"C to 1 Si": 4, "C to 1 Si (×3)": 2}, "it_rebuilds_the_face": "It moves atoms of the slab by up to about 0.9 Å."}, "search": "The learned potential PET-MAD began 36 scans and 80 guesses with the bonds half made, tried tops in 64 further arrangements of the spectators, and refined the lowest. DFT tried 1 of its lowest paths, and a lower one may exist. Moves between sites, of the spectators too, are taken to be faster than the step.", "known_errors": ["Against 15 barriers of small molecules on Ru, Rh, Ir and NiAl, derived from measurements (three are those of functionals that match molecular beams, one of them RPBE), the mean absolute error was 0.41 eV (46% of the mean size) in rev-vdW-DF2, 0.50 (55%) in r²SCAN+rVV10, 0.35 (39%) in optB88-vdW and 0.16 (18%) in RPBE. On average rev-vdW-DF2 put the 7 from the gas 0.56 eV (77%) too low, the 5 splittings on the surface 0.29 eV (31%) too low and the 3 recombinations 0.28 eV (22%) too high. In rev-vdW-DF2, 29 differences between them of over 0.2 eV (0.87 on average) were 58% off, and 86% had the right sign. So rev-vdW-DF2 missed our pass mark (0.2 eV and 25%, with differences under 50% off and 85% right in sign). RPBE met it. Trends between faces are barely tested. No measured case had a halogen, a precursor or a large ligand, or was on Mo or a silicide.", "That check is of clean faces. Among spectators only two values were checked, water's binding among O on Ru and CO's barrier to burning among O on Rh (with 0.44 of a layer, against the measured 0.5), and the mean absolute error was 0.18 eV (20% of the mean size) in rev-vdW-DF2, 0.33 (37%) in r²SCAN+rVV10, 0.18 (21%) in optB88-vdW and 0.27 (30%) in RPBE. These are too few for a pass.", "A lower arrangement may exist. A fragment that is no step's reactant has seldom had such a start.", "Of 161 random states and tops on covered faces, a search twice as long from another seed found one lower by over 0.1 eV for 29 (18%), by 1.12 eV at most, and only a higher one for 25. It found one for 1 of the 2 that had none.", "In 14 random cases with no spin in the narrower cells, VASP's r²SCAN+rVV10 gave the saddles' heights over their two ends within 0.008 eV of this program's on average (1.0% of their mean size), and 0.04 eV at worst."], "outcome": "On the lowest proposed path DFT found no saddle, and its products relaxed straight back to the reactants. The path may rise further, so the barrier is a lower bound for it. The top is no stationary point: DFT relaxed it with its reacting coordinates held where PET-MAD's path was highest, and with springs on any other bond within the adsorbate that was about to part.", "top_above_the_reactants_eV": {"covered": {"r²SCAN+rVV10": 2.95, "optB88-vdW": 2.9, "RPBE": 2.96}, "clean": {"rev-vdW-DF2": 0.83, "r²SCAN+rVV10": 0.86, "optB88-vdW": 0.92, "RPBE": 1.07}}, "top_above_the_free_molecule_eV": {"covered": {"r²SCAN+rVV10": 2.52, "optB88-vdW": 2.32, "RPBE": 3.19, "signs": "agree"}, "clean": {"rev-vdW-DF2": 0.47, "r²SCAN+rVV10": 0.51, "optB88-vdW": 0.49, "RPBE": 1.27}}, "top_above_the_products_eV": {"covered": {"r²SCAN+rVV10": 3.38, "optB88-vdW": 2.67, "RPBE": 1.89}, "clean": {"rev-vdW-DF2": 1.88, "r²SCAN+rVV10": 2.14, "optB88-vdW": 1.95, "RPBE": 1.97}}, "reaction_energy_eV": {"covered": {"rev-vdW-DF2": 0.0, "r²SCAN+rVV10": -0.42, "optB88-vdW": 0.23, "RPBE": 1.08, "range": "1.50 eV, 347% of their mean size (0.65 eV without RPBE)", "signs": "differ"}, "clean": {"rev-vdW-DF2": -1.05, "r²SCAN+rVV10": -1.28, "optB88-vdW": -1.03, "RPBE": -0.9}}, "rates": {"about": "By transition-state theory, at kT/h over the highest in free energy of the top and the two sides, with no tunnelling, diffusion or count of equivalent paths. Where two fragments meet, a constant is per site, and is to be multiplied by both coverages. The adsorbate's atoms vibrate harmonically on a rigid slab, with imaginary modes and those under 50 cm⁻¹ raised to that, which understates the entropy of what is loosely bound. They leave out the layer's own vibrations and the entropy of its arrangements.", "°C": [200, 300, 400], "forward": {"rev-vdW-DF2_zero_point_change_to_the_top_eV": -0.12, "rev-vdW-DF2_prefactor_over_the_top_at_300_°C_per_s": "1.3e+14", "log10_rate_constant_per_s": {"rev-vdW-DF2": [-15.9, -10.6, -6.8], "r²SCAN+rVV10": [-16.2, -10.8, -7.0], "optB88-vdW": [-15.7, -10.4, -6.6], "RPBE": [-16.3, -10.9, -7.1], "range": [0.6, 0.5, 0.5], "range_without_RPBE": [0.5, 0.4, 0.4]}}, "backward": {"rev-vdW-DF2_zero_point_change_to_the_top_eV": -0.14, "rev-vdW-DF2_prefactor_over_the_top_at_300_°C_per_s": "9.7e+15", "log10_rate_constant_per_s": {"rev-vdW-DF2": [-13.8, -8.5, -4.7], "r²SCAN+rVV10": [-18.6, -12.4, -8.1], "optB88-vdW": [-11.1, -6.2, -2.8], "RPBE": [-2.8, 0.7, 3.1], "range": [15.8, 13.1, 11.2], "range_without_RPBE": [7.5, 6.2, 5.3]}}, "from_the_gas": {"about": "Of an ideal gas that is trapped at every collision, and then either leaves or takes this step, on 15 sites a nm². It assumes a free way to where the path begins, which may be a ready hole in the layer, so the real chance may be orders of magnitude lower.", "collisions_per_site_and_s_at_10_Pa": [10000.0, 9300.0, 8600.0], "log10_chance_per_collision_if_the_way_in_is_free": {"rev-vdW-DF2": [-27.2, -22.4, -19.0], "r²SCAN+rVV10": [-27.5, -22.7, -19.3], "optB88-vdW": [-25.4, -21.0, -17.8], "RPBE": [-34.7, -28.6, -24.3], "range": [9.3, 7.6, 6.5], "range_without_RPBE": [2.1, 1.7, 1.5]}}}, "in_rev-vdW-DF2": {"apart": {"Si2H6*": "it lies clear of the slab", "SiH3*": "Si to 1 Si"}, "along_the_path": {"before": {"eV_against_the_top_on_the_structures_mesh": -2.89, "parting_Si1–Si5_Å": 2.35, "bonded": "it lies clear of the slab"}, "top": {"eV_against_the_top_on_the_structures_mesh": 0.0, "parting_Si1–Si5_Å": 4.21, "bonded": "it lies clear of the slab"}}, "at_the_top": {"bonds_to_the_slab_Å": "none, and the nearest contact is 3.44 Å", "own_bonds_Å": {"Si1–H2": 1.49, "Si1–H3": 1.49, "Si1–H4": 1.49, "Si5–H6": 1.49, "Si5–H7": 1.49, "Si5–H8": 1.49}, "bader_charge_e": 0.01, "bader_charges_e": {"Si1": 1.94, "H2": -0.64, "H3": -0.64, "H4": -0.64, "Si5": 1.93, "H6": -0.65, "H7": -0.64, "H8": -0.65}, "work_function_eV": {"the_layer_alone": 3.99, "with_it": 4.08}, "moment_of_the_cell_μB": 0.0, "wavenumbers_cm-1": "140i 42 48 59 63 78 80 118 194 248 263 293 634 718 898 902 904 905 2115 2124 2163 2169 2171 2175", "to_the_nearest_spectators_Å": ["H4–H(l) 2.31", "H7–H(l) 2.44", "H4–H(l) 2.49"], "structure_Å": "Si1 0.00 0.00 4.20; H2 1.02 1.05 4.49; H3 -1.20 0.16 5.08; H4 -0.38 0.01 2.76; Si5 1.92 -3.68 4.89; H6 2.99 -3.62 3.86; H7 1.06 -4.89 4.69; H8 2.51 -3.68 6.26; H(l) -0.95 -1.63 1.23; H(l) -1.27 -5.55 4.43; H(l) -2.60 -0.59 1.79"}}, "notes": ["The two faces' tops are bound in unlike ways, so their difference includes a change of path.", "In RPBE the reactant lies above the free molecule at this structure, so barriers and rates from that state mean little there."], "notes_on_the_results": {"doubts": ["Si2H6*, with the layer, moves an atom of the slab by about 1.12 Å, so it doesn't simply lie on the face as that was cut.", "SiH3*, with the layer, moves an atom of the slab by about 1.04 Å, so it doesn't simply lie on the face as that was cut.", "The top, with the layer, moves an atom of the slab by about 1.1 Å, so it doesn't simply lie on the face as that was cut.", "The top is taken against the reactant's rearranged layer too."]}, "run_times": ["a search for a fragment's layers with the learned potential PET-MAD (196 atoms): 9,263 s on 16 vCPUs (AMD EPYC).", "anneals by molecular dynamics, and relaxations with a learned potential, and not DFT (156 atoms): 119 s on one shared H100.", "relaxations with a learned potential, and not DFT (156 atoms): 1 s on one shared H100.", "rev-vdW-DF2 relaxation of a slab in our DFT code, 5 runs (156 atoms): 159 to 388 s each on 16 vCPUs (AMD EPYC).", "rev-vdW-DF2 single point on a slab in our DFT code, with a search for lower electronic states, 3 runs (156 to 164 atoms): 41 to 1,029 s each on 16 vCPUs (AMD EPYC, Intel Xeon).", "a search for a fragment's poses with the learned potential PET-MAD (116 atoms): 408 s on 16 vCPUs (AMD EPYC).", "a search for a step's saddles with the learned potential PET-MAD, 2 runs (116 to 164 atoms): 2,350 to 5,192 s each on 16 vCPUs (AMD EPYC, Intel Xeon).", "a search for a fragment's poses among spectators with the learned potential PET-MAD (164 atoms): 1,718 s on 16 vCPUs (AMD EPYC).", "rev-vdW-DF2 search for a saddle and its ends in our DFT code, with the learned potential PET-MAD choosing the steps, 2 runs (164 atoms): 948 to 1,266 s each on 16 vCPUs (AMD EPYC, Intel Xeon).", "r²SCAN+rVV10 single point on a slab in our DFT code, with a search for lower electronic states (156 atoms): 301 s on 16 vCPUs (AMD EPYC).", "optB88-vdW single point on a slab in our DFT code, with a search for lower electronic states (156 atoms): 101 s on 16 vCPUs (AMD EPYC).", "RPBE single point on a slab in our DFT code, with a search for lower electronic states (156 atoms): 98 s on 16 vCPUs (AMD EPYC).", "r²SCAN+rVV10 single point on a slab in our DFT code, with a search for lower electronic states, 2 runs (164 atoms): 198 to 205 s each on 32 vCPUs (AMD EPYC).", "optB88-vdW single point on a slab in our DFT code, with a search for lower electronic states, 2 runs (164 atoms): 325 to 386 s each on 32 vCPUs (AMD EPYC, Intel Xeon).", "RPBE single point on a slab in our DFT code, with a search for lower electronic states, 2 runs (164 atoms): 151 to 153 s each on 32 vCPUs (AMD EPYC).", "rev-vdW-DF2 force constants of an adsorbate by finite differences in our DFT code, 4 runs (164 atoms): 395 to 1,665 s each on 16 vCPUs (AMD EPYC, Intel Xeon).", "rev-vdW-DF2 single point on a slab in our DFT code, with a search for lower electronic states (164 atoms): 225 s on 32 vCPUs (AMD EPYC)."]}